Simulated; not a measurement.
{"formula": "CaCuZn3", "space_group": "Cmcm", "property": "plasma frequency and Fermi velocity", "method": {"name": "r²SCAN", "program": "The DFT code and BoltzTraP2 26.3.1", "known_error": "In our tests on 28 metals, its plasma frequencies missed the measured ones by 13% in the median and were mostly too high, most of all in the magnets Fe and FeSn, at 1.7 and 2.6 times the measured."}, "notes": ["BoltzTraP2 interpolated the bands from 1346 irreducible k-points. The sums over the Fermi surface are at 300 K, without spin–orbit coupling. The plasma frequency is Drude's, unscreened. All electrons are taken to have one mean free path λ, which isn't calculated. Correlations that make electrons heavier are left out."], "values": {"plasma_frequency_eV": 4.98, "rms_fermi_velocity_1e5_m_per_s": 6.69, "resistivity_times_mean_free_path_1e-16_ohm_m2": 14.5, "lowest_plasma_frequency_eV": 4.67, "highest_plasma_frequency_eV": 5.48, "resistivity_times_mean_free_path_along_best_axis_1e-16_ohm_m2": 12.8, "resistivity_times_mean_free_path_along_worst_axis_1e-16_ohm_m2": 15.8}, "structure": {"cell": {"a": 5.912, "b": 11.78, "c": 4.931}, "sites": [["Ca", "4c", 0, 0.3935, 0.25], ["Cu", "4a", 0, 0, 0], ["Zn", "4c", 0, 0.8099, 0.25], ["Zn", "8g", 0.2223, 0.1482, 0.25]], "relaxed_in": "r²SCAN", "starting_structure": "a calculated one from the Alexandria database"}, "ground_state": {"method": "r²SCAN", "program": "dft", "energy_above_hull_meV_per_atom": 56, "magnetic_order": "none"}, "notes_on_the_results": {"notes": ["The plasma frequency is 5.48 eV along b, 4.75 along a and 4.67 along c, with a root mean square of 4.98. On their own k-mesh, these sums have 0.36 states per eV and atom at the Fermi level.", "The resistivity times λ is 12.8 × 10⁻¹⁶ Ω m² along b, 15.2 along a and 15.8 along c, with a harmonic mean of 14.5."]}, "run_times": {"this_property": ["r²SCAN single point with band energies (10 atoms, 256 k-points, bands at 80 k-points): 55 s on 4 vCPUs (Intel Xeon).", "r²SCAN single point with band energies, 6 runs (10 atoms, 256 k-points): from 10 s (bands at 195 k-points) to 27 s (bands at 1,346 k-points) on 16 vCPUs, summing to 1.7 min.", "BoltzTraP2, band interpolation and Boltzmann transport, 4 runs (10 atoms, 6 bands): from 8 s (80 irreducible k-points) to 17 s (1,346 irreducible k-points) on 4 vCPUs (AMD EPYC), summing to 42 s.", "Together these used 34 vCPU-minutes."]}}